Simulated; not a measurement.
{"formula": "Co2Ni3Rh2", "space_group": "C2/m", "property": "Bader charges", "method": {"name": "r²SCAN, with Bader's analysis of the density", "program": "our DFT code", "known_error": "In our tests on over 100 crystals, our DFT code's and VASP's mean charges of an element differed by 0.01 e in the median, and by about 0.3 e at most, in perchlorates, where our DFT code's match a calculation with all the electrons."}, "notes": ["A Bader charge is not an oxidation state: in a salt it's usually smaller, and in an alloy it also counts how the atoms share the space.", "Our own script averages the atoms' charges, and gives any maximum of the density on a bond between two like atoms of a non-metal or metalloid to those atoms.", "Electrons between the atoms, as in an electride, count as an atom's unless the density has a maximum there.", "The remaining notes are on the crystal's structure and ground state.", "r²SCAN puts the magnetic metals Cr, Fe and Co too low in energy beside many of their compounds, so one that has been made can seem unstable, most of all where that element is among its competing phases.", "r²SCAN can give a metal moments that are too large, or that the real one lacks, and can choose the wrong order."], "caution": "The crystal's structure or ground state is in some doubt; see the notes after the results.", "values": {"mean_charges_e": {"Co": 0.31, "Ni": 0.01, "Rh": -0.33}, "mean_basin_volumes_Å3": {"Co": 10.4, "Ni": 10.9, "Rh": 14.4}}, "structure": {"cell": {"a": 8.1, "b": 3.63, "c": 5.651, "beta": 97.83}, "sites": [["Co", "4i", 0.4289, 0, 0.2802], ["Ni", "2a", 0, 0, 0], ["Ni", "4i", 0.2873, 0, 0.8703], ["Rh", "4i", 0.1412, 0, 0.4192]], "relaxed_in": "r²SCAN", "starting_structure": "a calculated one from the Alexandria database"}, "ground_state": {"method": "r²SCAN", "program": "our DFT code", "energy_above_hull_meV_per_atom": 45, "magnetic_order": "ferromagnetic"}, "notes_on_the_results": {"notes": ["The remaining notes are on the crystal's structure and ground state.", "The ground state leaves out spin–orbit coupling, which is strong on Rh, and can change or remove the moments, and with them the order and any gap."]}, "run_times": {"this_property": ["Our DFT code, r²SCAN single point with Bader charges (7 atoms, 1,296 k-points, spin-polarised): 82 s on 16 vCPUs (AMD EPYC)."]}}